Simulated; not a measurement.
{"formula": "RbGdSe2", "space_group": "P6_3/mmc", "property": "band gap", "method": {"name": "HSE06, without phonons or spin–orbit coupling", "program": "dft", "known_error": "In our tests on 150 semiconductors to which it gave 1 to 4 eV, HSE06 missed the measured gap by 0.3 eV on average, and was up to about 1 eV too narrow in ionic ones."}, "notes": ["Whether the gap is direct is judged in the zone of the magnetic cell, which is twice as large as the crystal's primitive cell and folds its bands.", "HSE06 with spin–orbit coupling isn't set up here for magnets.", "The remaining notes are on the crystal's structure and ground state.", "r²SCAN+rVV10 can choose the wrong magnetic order, or give one to a crystal that really has none."], "structure": {"cell": {"a": 4.235, "c": 15.826}, "sites": [["Rb", "2c", "1/3", "2/3", 0.25], ["Gd", "2a", 0, 0, 0], ["Se", "4f", "1/3", "2/3", 0.5995]], "relaxed_in": "r²SCAN+rVV10", "starting_structure": "a calculated one from the Alexandria database"}, "values": {"band_gap_eV": 2.79, "gap_type": "direct", "least_direct_gap_eV": 2.79, "band_gap_with_spin_orbit_eV": null}, "ground_state": {"method": "r²SCAN+rVV10", "program": "dft", "energy_above_hull_meV_per_atom": 0, "band_gap_eV": 2.33, "magnetic_order": "antiferromagnetic"}, "run_times": {"this_property": ["HSE06 single point with band energies (16 atoms, 18 k-points, bands at 7 k-points, spin-polarised): 1.9 min on 16 vCPUs (Intel Xeon).", "PBEsol+U single point (16 atoms, 6 k-points, spin-polarised): 11 s on 4 vCPUs (Intel Xeon).", "HSE06 single point (16 atoms, 18 k-points, spin-polarised): 28 s on 16 vCPUs (Intel Xeon).", "Together these used 39 vCPU-minutes."]}}